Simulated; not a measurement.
{"formula": "Bi2O2Te", "space_group": "I4/mmm", "property": "barrier to an ion's migration", "of": {"ion": "O", "charge": -2, "mechanism": "vacancy", "path": "the easiest"}, "method": {"name": "r²SCAN in a supercell, on paths from nudged elastic bands in the learned potential PET-MAD", "program": "The DFT code, with UPET 0.3.1 and ASE 3.30 for the paths", "known_error": "For doubly charged ions in crystals without moments we have compared only four barriers with measurements, which plain r²SCAN missed by 0.1 to 0.3 eV, three of them too low."}, "notes": ["The barrier is the least energy, above the lowest form of one isolated vacancy, at which the hops that were found join into an endless path. The energy to make the vacancy, its binding to other defects, and zero-point motion are left out.", "The potential's own values come from structures that the learned potential PET-MAD relaxed and DFT didn't. The potential was trained on r²SCAN, and has no notion of charge.", "Within one search, any second potential only recalculates the energies, with no atom moved, and its figures aren't given here.", "Fixed settings of the search for hops, unless a run says otherwise: BFGS relaxes the defect's forms to 0.015 eV/Å or for 150 steps, whichever comes first. A band starts with 5 to 9 images between its ends, and has springs of 1 eV/Å² and the improved tangent. FIRE moves it to 0.3 eV/Å or for 25 steps, and then, with its top image climbing and looser limits for the others, to 0.04 eV/Å or for 80 steps. A band that passes a resting place is split there. A top image that hasn't settled is then moved on its own, by BFGS. A hop is given up if its ends relax to other places, if over 0.12 eV/Å is left on its top image, or if an atom jumps over 2.2 Å between images. In a larger cell BFGS relaxes each form and saddle to 0.01 eV/Å or for 110 steps, with a saddle kept from moving along its band. Any band still running 120 minutes into the search is stopped, and so is any relaxation at 180 minutes.", "Fixed settings of DFT's correction of a hop: it takes up to 10 quasi-Newton steps, which start from the potential's force constants and move no atom over 0.2 Å. They end once the next is predicted to change the energy by under 0.02 eV, or 0.06 after the last that is allowed, and that change is added. A saddle whose first forces reach 0.15 eV/Å (rms) is also tested by a step off it, if any step is left.", "The values leave out spin–orbit coupling.", "The remaining notes are on the crystal's structure and ground state.", "Without spin–orbit coupling, the gap in r²SCAN of a compound of Pb, Bi or Po can be far wider than the real one, as it is in PbTe and Bi₂Te₃.", "With spin–orbit coupling a gap in r²SCAN is usually too narrow, so it needn't be nearer the real one than the gap without."], "caution": "Some of these results are doubtful; see the notes after them.", "values": {"barrier_eV": 0.26, "path_crosses_the_crystal": "in the ab plane", "hops_calculated_in_DFT": [{"between": "two O sites", "length_Å": 2.82, "direction": "along ⟨110⟩", "saddle_above_the_lowest_form_eV": 0.26}], "neighbours_of_the_moving_ion": {"at_the_limiting_saddle": "2 Bi at 2.07 Å and 4 O at 3.11 Å", "nearest_other_atom_there": "Bi at 3.65 Å", "nearest_Bi_there_had_they_not_moved": "1.87 Å", "nearest_Bi_when_it_is_on_its_lattice_site": "4 at 2.34 Å"}, "by_the_learned_potential_alone": {"barrier_without_size_correction_eV": null, "energies_along_the_limiting_hop_without_size_correction_eV": [0.0, 0.45, 0.86, 1.05, 0.88, 0.49, 0.01], "limiting_hop_bows_by_Å": 0.0}}, "structure": {"cell": {"a": 3.989, "c": 12.79}, "sites": [["Bi", "4e", 0, 0, 0.3458], ["O", "4d", 0, 0.5, 0.25], ["Te", "2a", 0, 0, 0]], "relaxed_in": "r²SCAN", "starting_structure": "a calculated one from the Materials Project"}, "ground_state": {"method": "r²SCAN", "program": "dft", "energy_above_hull_meV_per_atom": 0, "magnetic_order": "none"}, "notes_on_the_results": {"notes": ["The supercell has 45 atoms and repeats every 10.6 Å, with the crystal's lattice held. The vacancy is made by removing O²⁻, against a uniform background charge, so no polaron goes with it. The crystal's gap is too narrow to tell whether the vacancy keeps that charge, or passes some of it to the bands.", "The barrier isn't corrected for the strain between the defect and its periodic copies, which is often worth 0.1 eV. The potential's correction, from a cell of 270 atoms (17.5 Å), wasn't applied, since the potential is too far from r²SCAN here. By a sum over point charges, the charge's interaction with its copies makes the barrier too high by about 0.5 eV divided by the static permittivity, which wasn't calculated.", "On the potential's vacancy and saddle, r²SCAN found forces of 0.19 eV/Å (rms). Relaxing them in r²SCAN moved atoms by up to 0.63 Å. That took 9 steps for the vacancy and 1 step for the saddle.", "No barrier is given for all three directions, since O's sites don't join up in all three directions by hops of up to 6.3 Å, the longest that the search follows.", "The potential's own barrier has no value, since the top of a hop that may decide the barrier changes from 1.05 to 0.17 eV between supercells of 45 and 270 atoms. Taken as they stand, its energies give 1.05 eV in this supercell.", "The search follows a limited number of forms and hops, and can miss a lower path. Of 2 candidate hops, 1 was followed to a saddle."]}, "run_times": {"this_property": ["The learned potential PET-MAD, relaxations and nudged elastic bands for a vacancy's hops (44 atoms, at least 1 path, minima and saddles relaxed again with 269 atoms): 77 s on 16 vCPUs (Intel Xeon).", "The learned potential PET-MAD, finite-difference Hessian to precondition DFT's steps, 2 runs (44 atoms): 39 to 42 s each on 4 vCPUs (Intel Xeon).", "r²SCAN single point, 12 runs (44 atoms, 4 k-points, charged cell): 26 to 81 s each on 4 vCPUs (AMD EPYC), summing to 12 min.", "Together these used 74 vCPU-minutes."]}}